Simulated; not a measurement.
{"formula": "CsErZnSe3", "space_group": "Cmcm", "property": "an insulator's optical gap, which is its quasiparticle gap less the exciton's binding", "method": {"name": "G₀W₀ with the Bethe–Salpeter equation, starting from the crystal as relaxed in r²SCAN+rVV10", "program": "dft", "as_run": ["Optical gap by G₀W₀ and the Bethe–Salpeter equation, in the DFT code, from r²SCAN's states on its structure from r²SCAN+rVV10. Spin–orbit coupling, phonons and the ions' screening are left out."], "by_quantity": ["optical gap: G₀W₀ and the Bethe–Salpeter equation, for the lowest exciton, which may be dark or indirect"], "in_general": "The lowest singlet exciton's binding energy is taken off G₀W₀'s gap from r²SCAN, which copper can make 1 eV too low. Spin–orbit coupling, phonons and the ions' screening are left out. The result missed 45 measured optical gaps above 3 eV by 0.4 eV on average, against HSE06's 0.8. It was 0.3 eV too high in d⁰ and f⁰ oxides under 5 eV, probably partly because our basis is incomplete, and averaged 0.3 too low above 5 eV. The DFT code calculates the quasiparticle levels and solves the equation. Our own scripts extrapolate both in k-points and basis, subtract the binding from the gap, and use the Wannier–Mott formula for an exciton that is too wide.", "caveats": ["No parameter was fitted to measurement, but r²SCAN is G₀W₀'s usual start here because it came nearest to measured gaps in tests, which may have included this crystal.", "Our PAW files hold the 4f electrons of Er in the core, as those of a trivalent ion, so its 4f moments and levels are left out unless a method treats that shell by name."]}, "notes": ["Optical gap by G₀W₀ and the Bethe–Salpeter equation, in the DFT code, from r²SCAN's states on its structure from r²SCAN+rVV10. Spin–orbit coupling, phonons and the ions' screening are left out.", "The 4f electrons of Er are held in the core, so this is the gap between the other bands, and any 4f level inside it is missed. There is no harder PAW file with that core, so every run has the usual one for Er."], "structure": {"cell": {"a": 4.092, "b": 15.799, "c": 10.8}, "sites": [["Cs", "4c", 0, 0.2587, 0.25], ["Er", "4a", 0, 0, 0], ["Zn", "4c", 0, 0.5407, 0.25], ["Se", "4c", 0, 0.946, 0.25], ["Se", "8f", 0, 0.3817, 0.5564]], "relaxed_in": "r²SCAN+rVV10", "starting_structure": "a measured one from the Crystallography Open Database"}, "values": {"optical_gap_by_G₀W₀_and_the_Bethe–Salpeter_equation_in_eV": 3.51, "energy_of_the_lowest_direct_exciton_by_G₀W₀_and_the_Bethe–Salpeter_equation_in_eV": 3.54, "excess_of_the_least_direct_gap_over_the_band_gap_by_G₀W₀_before_the_exciton_in_eV": 0.02, "binding_energy_of_the_exciton_that_the_optical_gap_counts_in_eV": 0.35, "band_gap_by_G₀W₀_before_the_exciton_in_eV": 3.86, "is_found_to_have_a_dark_or_weak_lowest_exciton_with_no_bright_line_within_0.4_eV_(counted_as_no_if_its_brightness_isn't_calculated)": false}, "notes_on_the_results": {"notes": ["Band gap by G₀W₀: 3.86 eV, indirect, from Γ to the zone-boundary point k = (0, 1, 0). The least direct gap is 3.89 eV, at Γ. Other k-points, in another valley or along a flat band, lie so near an edge in energy that whether the gap is direct is too close to tell. Taken at face value, the conduction band is 0.02 eV higher at Γ than at the zone-boundary point k = (0, 1, 0). Here k is in the reciprocal axes of the conventional cell.", "On r²SCAN's bands, all moved by one shift, the equation binds the lowest singlet exciton by 0.37 eV below the least direct gap, with an electronic permittivity of 4.55 in the random-phase approximation, after numerical corrections to the 0.37 and 0.36 eV that meshes of 160 and 400 k-points give. On G₀W₀'s own levels, by a run on a coarse mesh, that becomes 0.35 eV.", "The lowest singlet is bright.", "Optical gap: 3.51 eV, with a numerical error of about 0.06 eV. The binding energy is taken off the band gap, which lies a little under the least direct one."], "on_the_method": {"uncertainty_of_the_calculation": {"optical gap": "0.06 eV"}}}, "run_times": {"this_calculation": ["G₀W₀@r²SCAN quasiparticle energies with their ground state, 3 runs (12 atoms): from 33 s (4 k-points, 873 bands, 100 eV screening cutoff) to 84 s (4 k-points, 941 bands, 105 eV screening cutoff) on 4 vCPUs (Intel Xeon), summing to 3.3 min.", "G₀W₀@r²SCAN quasiparticle energies with their ground state, 2 runs (12 atoms): 35 s (24 k-points, 873 bands, 100 eV screening cutoff) and 2.0 min (4 k-points, 1,768 bands, 165 eV screening cutoff) on 16 vCPUs.", "G₀W₀@r²SCAN quasiparticle energies with their ground state (12 atoms, 4 k-points, 3,412 bands, 260 eV screening cutoff): 94 s on 60 vCPUs (AMD EPYC).", "r²SCAN+rVV10 single point with band energies (12 atoms, 48 k-points, bands at 10 k-points): 13 s on 4 vCPUs (Intel Xeon).", "r²SCAN single point, 2 runs (12 atoms): 16 s (48 k-points) and 25 s (120 k-points) on 4 vCPUs (Intel Xeon).", "r²SCAN single point with band energies, 2 runs (12 atoms): 9 s (48 k-points, bands at 49 k-points) and 12 s (120 k-points, bands at 53 k-points) on 16 vCPUs.", "r²SCAN single point with band energies, 2 runs (12 atoms): 17 s (48 k-points, bands at 8 k-points) and 22 s (120 k-points, bands at 15 k-points) on 4 vCPUs (Intel Xeon).", "r²SCAN DFPT permittivity and Born charges with their ground state (12 atoms, 81 k-points, 768-point k-mesh for the field's response in a reduced basis): 4.5 min on 16 vCPUs (AMD EPYC).", "BSE@r²SCAN singlet and triplet excitons with their ground state and RPA screening, 5 runs (12 atoms, 10 valence and 5 conduction bands, 280 empty bands in the screening, 50 eV screening cutoff): from 38 s (20 k-points) to 35 min (160 k-points) on 16 vCPUs, summing to 44 min.", "BSE@r²SCAN singlet and triplet excitons with their ground state and RPA screening (12 atoms, 400 k-points, 10 valence and 5 conduction bands, 280 empty bands in the screening, 50 eV screening cutoff): 94 min on 60 vCPUs (AMD EPYC).", "BSE@r²SCAN singlet and triplet excitons with their ground state and RPA screening (12 atoms, 20 k-points, 34 valence and 46 conduction bands, 915 empty bands in the screening, 110 eV screening cutoff): 2.1 min on 32 vCPUs (AMD EPYC).", "BSE@G₀W₀@r²SCAN singlet exciton with its quasiparticle energies and ground state (12 atoms, 20 k-points, 10 valence and 5 conduction bands, 793 empty bands in the screening, 100 eV screening cutoff): 9.7 min on 16 vCPUs (Intel Xeon).", "Together these used 113 vCPU-hours."]}}